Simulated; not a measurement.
{"material": "amorphous Zn₇₄Mg₁₅Zr₁₁ oxide", "nominal_atomic_percent": {"Mg": 7.11, "O": 52.61, "Zn": 35.07, "Zr": 5.21}, "how_its_cells_were_made": "The learned potential PET-MAD-S 1.6 cooled 6 melts of about 99 atoms (starting temperature 2400 to 2700 K) at 55 to 160 K/ps, with its pressure corrected to DFT's, to 45% of their starting temperature, and then to 300 K in a few ps. VASP, in r²SCAN+rVV10 without spin, then relaxed each glass's atoms and volume at 0 K. Springs kept the hot anions from pairing. So fast a quench leaves more disorder than a real glass has, and the composition may really crystallise or unmix.", "cell": "Number 6 of 6. One cell's values scatter about the glass's.", "atoms_in_the_cell": {"Mg": 7, "O": 52, "Zn": 35, "Zr": 5}, "structure": {"method": "A learned potential's quench, last relaxed in r²SCAN+rVV10 by our DFT code.", "cubic_cell_side_angstrom": 10.642, "positions_angstrom": {"Mg": [[1.79, 2.97, 2.19], [9.33, 9.01, 0.23], [5.82, 1.19, 8.65], [0.44, 1.55, 9.87], [0.64, 0.53, 4.91], [9.87, 6.16, 2.47], [2.23, 5.52, 3.23]], "O": [[3.68, 0.77, 1.1], [4.94, 10.29, 9.36], [5.05, 1.38, 6.85], [4.47, 1.03, 3.72], [4.56, 8.24, 0.38], [6.2, 6.6, 5.43], [8.31, 5.93, 8.51], [1.8, 0.15, 9.48], [5.57, 6.4, 2.52], [2.07, 9.2, 1.51], [1.58, 2.84, 0.29], [0.14, 0.04, 6.89], [9.0, 2.02, 2.53], [1.42, 1.26, 2.99], [2.2, 1.88, 5.55], [9.89, 9.03, 9.02], [10.2, 2.29, 5.31], [2.82, 9.65, 6.96], [2.8, 5.32, 9.25], [8.39, 8.7, 6.65], [10.33, 7.15, 4.21], [1.77, 9.57, 4.33], [7.51, 8.89, 3.64], [9.86, 10.23, 3.6], [2.44, 2.43, 8.16], [2.83, 6.58, 4.9], [0.57, 7.47, 7.27], [2.32, 8.03, 9.44], [0.55, 4.58, 2.74], [7.5, 3.56, 6.74], [10.28, 2.61, 8.44], [7.54, 8.33, 0.36], [8.38, 5.43, 1.4], [0.99, 4.82, 6.63], [8.32, 4.16, 4.07], [6.04, 3.29, 1.83], [7.96, 3.3, 10.21], [0.19, 5.8, 10.07], [5.7, 5.66, 10.24], [4.87, 2.63, 9.59], [9.8, 0.39, 0.33], [6.85, 0.42, 1.31], [7.77, 0.93, 8.65], [5.12, 4.02, 4.85], [3.25, 3.89, 2.99], [4.96, 4.85, 7.42], [4.25, 8.81, 3.36], [7.25, 0.99, 4.69], [5.26, 7.51, 8.12], [2.49, 6.25, 1.39], [5.21, 9.2, 5.88], [10.31, 7.86, 1.5]], "Zn": [[5.28, 1.53, 1.9], [1.25, 7.53, 0.43], [5.93, 7.85, 3.85], [8.98, 10.37, 7.72], [3.62, 2.67, 4.48], [10.11, 3.38, 3.72], [8.39, 2.9, 8.31], [3.27, 8.58, 5.2], [3.13, 1.79, 10.14], [1.66, 4.76, 0.17], [7.18, 5.03, 5.22], [6.47, 5.71, 8.31], [5.52, 0.32, 5.22], [9.29, 7.45, 7.99], [9.0, 5.15, 10.19], [3.12, 0.96, 7.01], [3.91, 7.46, 2.01], [4.38, 5.71, 5.73], [5.09, 4.58, 2.91], [10.53, 0.81, 2.01], [0.9, 6.53, 5.6], [6.12, 9.49, 0.06], [8.25, 2.48, 5.31], [6.87, 6.68, 1.03], [8.12, 1.36, 0.02], [3.18, 9.74, 10.51], [6.6, 8.06, 6.63], [1.08, 5.88, 8.34], [7.93, 3.68, 2.14], [3.73, 3.82, 8.48], [0.52, 8.7, 3.04], [9.01, 8.45, 4.82], [5.61, 3.17, 6.55], [4.58, 9.34, 7.75], [6.05, 3.78, 10.58]], "Zr": [[4.12, 6.86, 9.63], [7.94, 0.14, 3.08], [1.12, 9.36, 8.13], [2.98, 10.42, 2.84], [0.83, 2.88, 6.87]]}}, "density": {"method": "The volume that VASP's r²SCAN+rVV10 gave after the learned potential's quench.", "known_error": "It was 4% from the measured density (root mean square) in 45 oxide glasses and dense films.", "g_per_cm3": 5.16}, "thermal_conductivity": {"method": "Calculated by the harmonic theory of Allen and Feldman, in r²SCAN+rVV10 without spin, by our plane-wave PAW DFT code. That relaxed the cell's atoms again at its volume, to 0.003 eV/Å, and found its force constants by perturbation theory, at 500 eV and Γ. They were interpolated to 4×4×4 wavevectors, with the long-ranged forces of the Born charges. A mode's diffusivity sums its couplings to the others by the heat flux, and we gave that sum's delta function a Gaussian's standard deviation of 1 meV, which is four spacings of the lower half of the modes. The modes have Bose–Einstein statistics, and the structure is frozen at every temperature. Anharmonicity, the long free paths of sound waves, any electrons' heat and a film's interfaces are left out.", "known_error": "It usually reads low, and it failed its check on films. For about 55 bulk oxide glasses at room temperature, it gave a median 0.8 of the measured value, and 0.65 to 1.1 for eight in ten. About a quarter of those were measured as diffusivities, which we multiplied by our own heat capacities. For 19 oxide and nitride films the median was 0.8 too, but that range was 0.5 to 1.6, and it predicted the changes between one laboratory's films no better than assuming none. In–Zn and In–Ga–Zn oxides read 0.45 to 0.75, and no oxide of Hf or Zr could be checked. Other temperatures are nearly unchecked, and the cold values can be much lower still, as Si₃N₄'s was at 100 K.", "cautions": ["Some of these results are doubtful; see the notes after them."], "at_300_k_w_per_m_k": 0.838, "along_x_y_and_z_at_300_k_w_per_m_k": [0.833, 0.835, 0.846], "by_temperature_w_per_m_k": {"100 K": 0.478, "150 K": 0.626, "200 K": 0.725, "250 K": 0.792, "300 K": 0.838, "400 K": 0.893, "500 K": 0.923, "600 K": 0.94}, "notes_on_the_results": {"cautions": ["In this cell, the Bragg reflections are near or over our limit for a glass, so there may be some crystalline order."]}}, "dielectric_response": {"method": "Perturbation theory in r²SCAN+rVV10 by our DFT code, on a shifted 2×2×2 mesh, with the ions' part from the harmonic modes at Γ. One soft mode can dominate that part in a cell.", "known_error": "These weren't themselves checked against measurements. In 356 oxide cells both constants were a median 2% above those of a method in VASP, whose static constant erred by about 25% against measured oxides. That one was 1.6 to 1.8 times too high for five of nine films with much La or Zr, and only 0.4 to 0.6 of the four highest measured constants, those of Nb₂O₅, SrTa₂O₆, LaLuO₃ and a bismuth borate.", "electronic_dielectric_constant": 3.99, "static_dielectric_constant": 12.8, "mean_born_charges_e": {"Mg": 2.03, "O": -2.13, "Zn": 2.08, "Zr": 4.78}}, "notes_on_the_results": {"remarks": ["1 of the 6 melts showed Bragg peaks at first, and ended amorphous only when cooled again, faster."]}, "run_times": ["r²SCAN+rVV10 relaxation, perturbation theory with a field and Allen–Feldman sums in our DFT code (99 atoms): 617 s on 16 vCPUs (AMD EPYC)."]}